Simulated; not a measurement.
{"formula": "BaTiO3", "space_group": "P4mm", "property": "a dopant's or impurity's charge states, levels and formation energy", "of": {"defect": "H on O's site", "site": ["O", "1b", 0.5, 0.5, 0.0394]}, "series": ["Guests on O's site in BaTiO3 (P4mm)", "H on O's site in different crystals"], "results": {"r²SCAN": {"method": {"name": "r²SCAN supercell at one k-point, searched from several starting structures in PBEsol, corrected for its size, and set against HSE06's band edges, with the energies of the states that are stable or nearly so from a larger supercell of 130 atoms", "program": "VASP 6.6.1 for the supercells and the alignment of the band edges, and our DFT code for the host's permittivities, gap in HSE06 and competing phases, with our own scripts for the search, the relaxations and the size correction", "known_error": "As it's run here, 16 levels of single donors were 0.12 eV from measured ones on average, or 39% of their mean depth. It gave no value for 4 more, which may be the harder ones. The tests of the method as it's run here weren't blind: the calculation, and our rules for which values count, were refined after results on those cases had been seen, though nothing was fitted to them. With earlier builds and no larger supercell, a blind test missed our pass mark on 20 donors, whose depths were 0.15 eV from measured ones on average (75% of the mean depth). Formation energies were checked only for 8 interstitial 3d metals in Si, and were 0.43 eV (16%) from measured ones on average, and mostly too low.", "formation_energies": "They are VASP's, all lowered by 0.09 eV, which is our DFT code's difference from it on single points at a charge of +1, each with its own elements. That is because VASP's PAW files here are lighter."}, "values": {"host_band_gap_in_HSE06_eV": 3.31, "stable_charges": [1, 0], "further_charges_may_be_stable": true, "transition_levels": [{"charges": "+1/0", "rests_on": "the carrier's orbital in the distorted cell without it, which avoids self-interaction", "above_valence_band_eV": 3.21, "below_conduction_band_eV": 0.09, "kind": "electron localised at the defect"}], "formation_energy_with_fermi_level_at_valence_band_top_eV": {"+1": -3.4, "0": -0.19}, "formation_energy_with_fermi_level_in_mid_gap_eV": -1.75, "growth_for_these_energies": {"favours_the_defect": "most", "chemical_potentials_from_elements_at_0_K_eV": {"H": -0.71, "O": -5.39}, "in_equilibrium_with": ["H₂ gas at 1000 K and 1 bar", "solid Ti₂O from the Materials Project", "solid Ba₂TiO₄ from the Materials Project"]}, "unpaired_electrons": {"+1": 0, "0": 1}}, "bader_charges": {"method": "Bader's partition of r²SCAN's density in our DFT code, on VASP's structures and spins, in units of e. They are usually much smaller than formal charges.", "by_the_cell's_charge": {"+1": {"guest": -0.65, "atom_that_it_replaces": -1.27, "nearest_neighbours": [{"element": "Ba", "count": 4, "mean_charge": 1.57, "in_the_perfect_crystal": 1.57}, {"element": "Ti", "count": 2, "mean_charge": 2.26, "in_the_perfect_crystal": 2.3}]}}}, "second_code": {"method": "Our DFT code repeated the stable states in r²SCAN as single points on VASP's structures and spins, with its own PAW files and its own energies of the elements. It then searched each for a lower electronic state, with the spin free and the atoms held. The structures, the band edges, any change in a larger supercell and any hydrogen-like estimate are taken from the first calculation, so those aren't checked. For a localised carrier only the closed shell at its structure was repeated, since its energy is taken from that.", "levels_above_valence_band": {"(+1/0)": {"VASP_eV": 3.21, "dft_eV": 3.23, "difference_as_percent_of_the_gap": 0.6}}, "formation_energy_from_the_elements_in_mid_gap": {"VASP_eV": 3.02, "dft_eV": 2.93, "difference_as_percent": -3.0}, "search_by_charge": {"+1": "It found no state more than 0.05 eV lower."}}}, "HSE06": {"method": {"name": "HSE06 supercell at one k-point, with the atoms relaxed from where r²SCAN left them after a search in PBEsol, and corrected for its size, with r²SCAN's changes of energy in a larger supercell of 130 atoms", "program": "Our DFT code, after the semilocal runs in VASP 6.6.1, with our own scripts for the search, the relaxations and the size correction", "known_error": "As it's run here, 19 levels of single donors were 0.10 eV from measured ones on average, or 32% of their mean depth. It gave no value for 1 more, which may be the harder ones. The tests of the method as it's run here weren't blind: the calculation, and our rules for which values count, were refined after results on those cases had been seen, though nothing was fitted to them. With an earlier build of VASP, no larger supercell and the atoms held, a blind test missed our pass mark on 20 donors, whose depths were 0.13 eV from measured ones on average (59% of the mean depth)."}, "values": {"host_band_gap_eV": 3.35, "stable_charges": [1, 0], "further_charges_may_be_stable": true, "transition_levels": [{"charges": "+1/0", "above_valence_band_eV": 3.12, "below_conduction_band_eV": 0.23}], "capture_of_a_carrier": {"charge_before": 0, "captures": "hole", "zero_phonon_line_eV": 3.12, "relaxation_energy_eV": 1.05, "mean_phonon_energy_meV": 80, "huang_rhys_factor": 13.1, "classical_barrier_to_nonradiative_capture_eV": 1.02, "emission_peak_if_radiative_eV": 2.07, "emission_width_at_300_K_eV": 0.71}}}, "DD-RSH-CAM": {"method": {"name": "DD-RSH-CAM supercell at one k-point, with the atoms relaxed from where r²SCAN left them after a search in PBEsol, and corrected for its size, with r²SCAN's changes of energy in a larger supercell of 130 atoms", "program": "Our DFT code, after the semilocal runs in VASP 6.6.1, with our own scripts for the search, the relaxations and the size correction", "known_error": "As it's run here, 20 levels of single donors were 0.15 eV from measured ones on average, or 50% of their mean depth, and mostly too deep. The tests of the method as it's run here weren't blind: the calculation, and our rules for which values count, were refined after results on those cases had been seen, though nothing was fitted to them. With an earlier build of VASP, no larger supercell and the atoms held, a blind test missed our pass mark on 17 donors, whose depths were 0.19 eV from measured ones on average (79% of the mean depth)."}, "values": {"host_band_gap_eV": 4.31, "stable_charges": [1, 0], "further_charges_may_be_stable": true, "transition_levels": [{"charges": "+1/0", "above_valence_band_eV": 3.32, "below_conduction_band_eV": 1.0}], "capture_of_a_carrier": {"charge_before": 0, "captures": "hole", "zero_phonon_line_eV": 3.32, "relaxation_energy_eV": 1.26, "mean_phonon_energy_meV": 91, "huang_rhys_factor": 13.8, "classical_barrier_to_nonradiative_capture_eV": 0.83, "emission_peak_if_radiative_eV": 2.05, "emission_width_at_300_K_eV": 0.82}}}}, "agreement": "The functionals r²SCAN, HSE06 and DD-RSH-CAM agree that this defect can turn positive (a donor level), and that it is stable at a charge of +1 and 0. A level counts here however deep it is, and needn't dope the crystal. Further charges may be stable in each. The one level that can be compared is (+1/0): r²SCAN, HSE06 and DD-RSH-CAM put it 97%, 93% and 77% of the way up their gaps, and differ by 20% of the gap. These results aren't independent: the hybrids start from r²SCAN's structures and spins, or from each other's, and try no other charge, and r²SCAN takes HSE06's band edges.", "formation_energy_from_the_elements_in_mid_gap": {"about": "The guest comes from its element at 0 K, and any atom that it replaces returns to its own, so no compound limits their chemical potentials. The Fermi level is in the middle of HSE06's gap, and each method has its own lowest charge there. The elements have r²SCAN's structures and magnetic orders in each method, but for weak moments and moves worth under 0.05 eV, and any change that r²SCAN found in a larger supercell is added in each. Unless it's noted otherwise, the r²SCAN and rev-vdW-DF2 values are VASP's, shifted by our DFT code's difference from it on single points in r²SCAN. The HSE06 value comes from the same code and supercells as its levels, with no dispersion forces. The rev-vdW-DF2 value comes from single points in VASP on r²SCAN's structures and spins, at each charge within 0.5 eV of the lowest in r²SCAN. HSE06's and rev-vdW-DF2's formation energies haven't been checked against measurements.", "r²SCAN": {"program": "VASP, shifted towards our DFT code", "charge": 1, "energy_eV": 2.93}, "HSE06": {"program": "our DFT code", "charge": 1, "energy_eV": 2.65, "by_charge_with_fermi_level_at_valence_band_top_eV": {"+1": 0.97, "0": 4.09}}, "rev-vdW-DF2": {"program": "VASP, shifted towards our DFT code", "charge": 1, "energy_eV": 3.0}, "agreement": {"on_the_sign": "they agree", "spread_eV": 0.35, "spread_as_percent_of_the_mean_size": 12}}, "explaining_quantities": {"about": "These are for the first supercell, and the charges that came out stable, except those whose energy is only an estimate. Each functional relaxes from the last one's structure, and stops once it's predicted to gain under 8 meV more (16 in r²SCAN, after its first step), so distances may be a few hundredths of an Å off its own minimum, or still the last one's. One k-point can split bonds that should be equal, by as much as 6% for a soft centre in a narrow gap, and so a splitting of that size doesn't show a real distortion. A guest's move off its site may be false too. Orbitals are Kohn–Sham ones at the supercell's one k-point, which misses the band edges, and count from that functional's own valence-band top with no correction for the cell's charge, so they aren't transition levels. The nearest atoms needn't all be bonded.", "host_band_edges_on_r²SCAN's_structure_with_the_mean_potentials_aligned": {"r²SCAN": {"valence_band_top_eV": 0.0, "conduction_band_bottom_eV": 2.18}, "HSE06": {"valence_band_top_eV": -0.72, "conduction_band_bottom_eV": 2.58}}, "r²SCAN": {"moments_and_shares": "within VASP's atomic spheres", "nearest_atoms_of_the_replaced_atom_Å": {"Ti": [1.85, 2.26]}, "by_charge": {"+1": {"no_atom_moved_in_this_functional": true, "nearest_atoms_Å": {"Ti": [2.12, 2.35]}, "guest_off_its_site_Å": 0.02, "largest_move_of_a_host_atom_Å": 0.29, "the_cell's_moment_μB": 0, "highest_filled_orbital": {"eV": -0.21, "percent_on_the_guest": 0}, "lowest_empty_orbital": {"eV": 2.51, "percent_on_the_guest": 0}}, "0": {"nearest_atoms_Å": {"Ti": [2.05, 2.36]}, "guest_off_its_site_Å": 0.02, "largest_move_of_a_host_atom_Å": 0.22, "percent_of_the_trapped_carrier_on_the_guest": 0}}}, "HSE06": {"moments_and_shares": "Hirshfeld's and Voronoi's, in our DFT code", "nearest_atoms_of_the_replaced_atom_Å": {"Ti": [1.8]}, "by_charge": {"+1": {"nearest_atoms_Å": {"Ti": [2.02, 2.45]}, "guest_off_its_site_Å": 0.07, "largest_move_of_a_host_atom_Å": 0.3, "the_cell's_moment_μB": 0, "highest_filled_orbital": {"eV": -0.27, "percent_on_the_guest": 0}, "lowest_empty_orbital": {"eV": 3.9, "percent_on_the_guest": 1}}, "0": {"nearest_atoms_Å": {"Ti": [2.01, 2.37]}, "guest_off_its_site_Å": 0.01, "largest_move_of_a_host_atom_Å": 0.21, "the_cell's_moment_μB": 1, "moment_on_the_guest_μB": 0.01, "highest_filled_orbital": {"eV": 2.18, "percent_on_the_guest": 3}, "lowest_empty_orbital": {"eV": 3.85, "percent_on_the_guest": 0}}}}, "DD-RSH-CAM": {"moments_and_shares": "Hirshfeld's and Voronoi's, in our DFT code", "nearest_atoms_of_the_replaced_atom_Å": {"Ti": [1.78]}, "by_charge": {"+1": {"nearest_atoms_Å": {"Ti": [2.05, 2.46]}, "guest_off_its_site_Å": 0.05, "largest_move_of_a_host_atom_Å": 0.32, "the_cell's_moment_μB": 0, "highest_filled_orbital": {"eV": -0.18, "percent_on_the_guest": 1}, "lowest_empty_orbital": {"eV": 4.75, "percent_on_the_guest": 0}}, "0": {"nearest_atoms_Å": {"Ti": [2.05, 2.34]}, "guest_off_its_site_Å": 0.06, "largest_move_of_a_host_atom_Å": 0.21, "the_cell's_moment_μB": 1, "moment_on_the_guest_μB": 0.01, "highest_filled_orbital": {"eV": 1.49, "percent_on_the_guest": 2}, "lowest_empty_orbital": {"eV": 4.85, "percent_on_the_guest": 0}}}}}, "structure": {"host": {"relaxed_in": "r²SCAN", "relaxed_by": "our DFT code", "cell": {"a": 3.972, "c": 4.113}, "sites": [["Ba", "1a", 0, 0, 0], ["Ti", "1b", 0.5, 0.5, 0.4818], ["O", "1b", 0.5, 0.5, 0.0394], ["O", "2c", 0.5, 0, 0.5223]], "starting_structure": "a measured one from the Crystallography Open Database"}, "defect_in_r²SCAN": {"supercell_vectors_Å": [[-3.972, -7.944, -4.113], [3.972, -7.944, 4.113], [-7.944, 3.972, 4.113]], "the_16_nearest_atoms_from_the_guest_by_charge_Å": {"+1": [["Ti", -0.01, 0.0, 2.12], ["Ti", -0.01, 0.0, -2.35], ["O", -1.95, 0.01, 1.95], ["O", 0.01, -1.95, 1.96], ["O", 1.98, 0.01, 1.96], ["O", 0.01, 1.97, 1.96], ["Ba", 1.96, 1.97, -0.14], ["Ba", 1.96, -1.98, -0.13], ["Ba", -1.97, -1.97, -0.13], ["Ba", -1.98, 1.98, -0.13], ["O", -1.96, 0.0, -2.11], ["O", 0.0, 1.97, -2.11], ["O", 1.97, 0.0, -2.12], ["O", 0.0, -1.97, -2.12], ["O", 3.96, 0.01, -0.01], ["O", 0.01, -3.97, -0.01]], "0": [["Ti", -0.02, 0.0, 2.05], ["Ti", -0.01, 0.0, -2.36], ["O", -1.95, 0.0, 1.95], ["O", 1.98, 0.0, 1.95], ["Ba", 1.97, 1.99, -0.14], ["Ba", 1.97, -1.99, -0.15], ["Ba", -1.99, -1.98, -0.15], ["Ba", -1.99, 1.98, -0.15], ["O", 0.01, -2.05, 1.97], ["O", 0.01, 2.05, 1.97], ["O", 0.02, 1.96, -2.11], ["O", -1.95, 0.0, -2.12], ["O", 0.01, -1.97, -2.12], ["O", 1.97, -0.01, -2.12], ["O", 3.97, 0.0, -0.02], ["O", -3.97, 0.0, -0.01]]}}}, "notes": {"on all the methods": ["By its imaginary polar vibration the perfect crystal would distort at 0 K, and these numbers are for the undistorted form.", "Charges from +1 to −1 were calculated, in a supercell of 60 atoms whose images lie 9.8 Å apart. There, at one mean-value k-point, away from Γ, VASP relaxed 20 defect structures with PBEsol, and then, with r²SCAN, the best at each charge that the defect held. A relaxation stops, often at its first step in the second functional, once it is predicted to gain under 4 meV more in the first or 8 meV in the second (16 after its first step), and that gain is counted. One that runs out of steps may have up to 50 meV left. The size correction (after Kumagai and Oba) uses a static permittivity taken as 21 to over 200 by axis. In our DFT code's perturbation theory with r²SCAN a polar vibration is imaginary, at 130i cm⁻¹, so the crystal has no static permittivity of its own, and that vibration is taken as real and very soft. Of the structures in PBEsol, 4 began from random distortions on the reported site, at a charge of +1. Where PBEsol left other forms near the best there, the lowest few were relaxed in r²SCAN too. That stage found no clearly lower state that is counted. Each of two sites of O had its own search through the charges. The numbers here are for the site O1, on which the defect costs least in r²SCAN, to within 0.05 eV, at a charge of 0.", "At a charge of −1 the extra electrons spread widely from each of the search's usual starting structures that settled in PBEsol, whose conduction band lies too low. So two distorted starting structures were relaxed again at a k-point where that band lies 0.16 eV higher. None gave a settled structure with those electrons localised in the gap. A DX centre isn't ruled out.", "The levels on the other site are only for information, and are from r²SCAN's energies in the first supercell, counted from HSE06's valence-band top. On O2 it costs as much in mid-gap, and has (+1/0) shallow, under 0.01 eV from the conduction-band bottom by a hydrogen-like model.", "Only the nearest neighbours are listed, so longer bonds may be left out.", "An element's sites are numbered in the order in which the structure lists them.", "Every value leaves out spin–orbit coupling, which in r²SCAN hardly changes the host's gap.", "The host was relaxed with its symmetry kept. On a coarser k-mesh that both codes took, VASP's gap with the supercell's PAW files differs from our DFT code's in HSE06 by −0.095 eV (−2.9%), and in DD-RSH-CAM by −0.104 eV (−2.4%). The conduction-band bottom is set by our DFT code's gap, so depths below it from VASP's cells would change by as much against VASP's own.", "DD-RSH-CAM's share of exact exchange comes from the electronic permittivity in r²SCAN, and wasn't made self-consistent. Fitted to the screening in the random-phase approximation on r²SCAN's bands, its inverse range is 1.45 Å⁻¹.", "The search can still miss a lower structure. In 91 settled defects of a random sample, twelve further random starting structures at each charge that they held lowered the least energy at some Fermi level by over 0.1 eV in 11, in r²SCAN's first supercell. The median of those falls was 0.4 eV (17% of the gap), and the largest 1.9 eV. Counting unstable charges too, 27 of 424 states fell by over 0.1 eV. This record's values include no such further random structures.", "To scale any error here, 0.1 eV is 3% of this crystal's gap in HSE06. The tests and other runs of ours that the methods' notes cite mostly used earlier builds of the programs."], "on r²SCAN": ["Its formation energy is below zero at every Fermi level, so either the crystal takes up this defect in bulk, or a competing phase that would limit it isn't listed.", "Aligned by the mean electrostatic potential, HSE06's valence-band top lies 0.73 eV below r²SCAN's, and its conduction-band bottom 0.40 eV above r²SCAN's, whose gap is 2.18 eV with the supercell's settings. Unless it is said below, a deep level stays put while those edges move, so its depth changes by that edge's shift.", "With r²SCAN, VASP also relaxed the states that are stable or nearly so in a larger supercell, of 130 atoms whose images lie 12.6 Å apart, and corrected them likewise. That changed their energies by +0.02 eV at +1 and −0.07 eV at 0 with the electron trapped. The results include those changes, while the structures are the first cell's. Any other charge takes the change of the nearest one that was repeated without a trapped carrier. Counting from the valence-band top, the first cell alone gave (+1/0) at 3.30 eV.", "At the level (+1/0) the electron is localised on a single Ti (one with 1 H and 5 O neighbours). Its energy is taken from the orbital that it fills, in the distorted cell with that orbital empty, since r²SCAN would spread it out, and moves with the conduction-band bottom from r²SCAN to HSE06. It isn't known whether the defect can turn negative, since no starting structure put a second electron into the first one's distortion.", "At a charge of +1, it has 2 Ti at 2.12 to 2.35 Å and 4 Ba at 2.79 Å, where O had 2 Ti at 1.82 to 2.29 Å and 4 Ba at 2.81 Å. At a charge of 0 the defect has the localised electron. 64% of its orbital is on one Ti, with 10% on another Ti nearby. The first Ti's 5 bonds to O, of 1.92 to 1.99 Å, change by between −0.01 and +0.12 Å, and its bond to H, of 2.12 Å, shortens by 0.07 Å.", "These further numbers aren't settled. The distortion that traps the electron costs 0.64 eV, so that its light would peak at 2.57 eV.", "H₂ and O₂ are taken as no richer than at 1000 K and 1 bar, and all else is at 0 K. ", "In such a compound of Ti, HSE06's gap may be too wide as well as too narrow, and the levels' depths err with it. The edges' error also passes into the formation energies of charged states, and of those with a shallow or localised carrier.", "The chemical potentials rest on energies at 0 K in r²SCAN, by our DFT code, of the elements, the host and any competing phases, each relaxed within its symmetry and searched for lower magnetic states in small cells. Those phases were picked from lists of known and predicted crystals by earlier calculations and learned potentials' estimates, so one may have been missed. Unmeasured cells that seem to be only the host with a little of the guest weren't counted."], "on HSE06": ["Our DFT code then relaxed the perfect cell and two of the defect's structures in HSE06, on the same lattice. The perfect cell's atoms moved by up to 0.03 Å, which gained 0.16 eV, and the defect's structures were given the same moves beforehand. The valence-band top and the gap of 3.35 eV are HSE06's by our DFT code for the crystal's own cell, whose atoms were relaxed likewise, but on a k-mesh and with its symmetry kept. That widened the gap by 0.04 eV.", "At each structure's end our DFT code searched for a lower electronic state, with the net spin free. The atoms were held in that search, so it can miss a state that is lower only once they have moved. For the states that count it found none more than 0.03 eV lower.", "With r²SCAN, VASP also relaxed the states that are stable or nearly so in a larger supercell, of 130 atoms whose images lie 12.6 Å apart, and corrected them likewise. That changed their energies by +0.02 eV at +1 and −0.07 eV at 0. HSE06 wasn't run in that cell, and its energies at those charges are given the same changes. Any other charge takes the change of the nearest one that was repeated without a trapped carrier. Where its own electron is spread and not trapped, that state takes the change of the one without it.", "As the Fermi level rises through the gap, the defect's charge goes from +1 to 0. (+1/0) lies 3.12 eV above the valence-band top and 0.23 eV below the conduction-band bottom. No negative state was found to be stable in the gap (but no starting structure put a second electron into the first one's distortion).", "Counting from the valence-band top, the study from r²SCAN's energies, in HSE06's gap of 3.31 eV on r²SCAN's structure, has (+1/0) at 3.21 eV. That study's energy at a charge of 0 isn't plain r²SCAN's, whose self-interaction tends to spread a carrier. The trapped electron's energy is taken from its orbital, as calculated in the same structure without that carrier.", "At a charge of +1, it has 2 Ti at 2.02 to 2.45 Å and 4 Ba at 2.77 to 2.84 Å, where O had 2 Ti at 1.77 to 2.34 Å and 4 Ba at 2.82 Å. At a charge of 0, with one unpaired electron and 77% of the atoms' spin on one Ti, it has 2 Ti at 2.01 to 2.37 Å and 4 Ba at 2.81 Å, where O had 2 Ti at 1.77 to 2.34 Å and 4 Ba at 2.82 Å.", "The defect's own relaxation in HSE06 gained 0.14 eV at +1 and 0.07 eV at 0.", "At a charge of 0 the defect can capture a hole from the valence-band top, which frees 3.12 eV. The atoms then move, by 1.9 amu^½ Å in mass-weighted distance, and give 1.05 eV to phonons, so the emission peaks at 2.07 eV. Of that relaxation, 0.34 eV is the correction for the cell's size, mostly for the ions' polarisation beyond it. The motion and its forces are only those within the cell. By the forces that set off that motion, the phonons' mean energy is 80 meV, and so the Huang–Rhys factor is 13. That makes the band 0.68 eV wide at half its height in the cold, and 0.71 eV at 300 K. The two states' parabolas cross 1.0 eV up, which is the classical barrier to capture without light. Any error in HSE06's gap passes into these energies. Stiff modes rule the phonons' mean energy, so the Huang–Rhys factor is a lower bound. This hybrid's light, as it's calculated here, wasn't checked against measurement.", "In such a compound of Ti, HSE06's gap may be too wide as well as too narrow, and the levels' depths err with it."], "on DD-RSH-CAM": ["Our DFT code then relaxed the perfect cell and two of the defect's structures in DD-RSH-CAM, on the same lattice. The perfect cell's atoms moved by up to 0.04 Å, which gained 0.24 eV, and the defect's structures were given the same moves beforehand. The valence-band top and the gap of 4.31 eV are DD-RSH-CAM's by our DFT code for the crystal's own cell, whose atoms were relaxed likewise, but on a k-mesh and with its symmetry kept. That widened the gap by 0.05 eV. DD-RSH-CAM's share of exact exchange falls from 100% at short range to 18% at long range, which is the inverse of the crystal's electronic permittivity, and is half way between at 0.3 Å. Where a band edge is made of d levels whose shell isn't full, DD-RSH-CAM's gap can be far too wide: by 1 to 3 eV in the monoxides from MnO to NiO (Liu et al., 2020, J. Phys.: Condens. Matter 32, 015502). In our tests it is 0.7 eV too wide in TiO₂, whose shell is empty, and in LiCoO₂, whose cobalt has no moment, it is 6.5 eV where HSE06 gives 4.2.", "At each structure's end our DFT code searched for a lower electronic state, with the net spin free. The atoms were held in that search, so it can miss a state that is lower only once they have moved. For the states that count it found none more than 0.03 eV lower.", "With r²SCAN, VASP also relaxed the states that are stable or nearly so in a larger supercell, of 130 atoms whose images lie 12.6 Å apart, and corrected them likewise. That changed their energies by +0.02 eV at +1 and −0.07 eV at 0. DD-RSH-CAM wasn't run in that cell, and its energies at those charges are given the same changes. Any other charge takes the change of the nearest one that was repeated without a trapped carrier. Where its own electron is spread and not trapped, that state takes the change of the one without it.", "As the Fermi level rises through the gap, the defect's charge goes from +1 to 0. (+1/0) lies 3.32 eV above the valence-band top and 1.00 eV below the conduction-band bottom. No negative state was found to be stable in the gap (but no starting structure put a second electron into the first one's distortion).", "Counting from the valence-band top, the study from r²SCAN's energies, in HSE06's gap of 3.3 eV, has (+1/0) at 3.21 eV. That puts (+1/0) 0.09 eV below HSE06's conduction-band bottom. That study's energy at a charge of 0 isn't plain r²SCAN's, whose self-interaction tends to spread a carrier. The trapped electron's energy is taken from its orbital, as calculated in the same structure without that carrier.", "At a charge of +1, it has 2 Ti at 2.05 to 2.46 Å and 4 Ba at 2.80 Å, where O had 2 Ti at 1.76 to 2.36 Å and 4 Ba at 2.82 Å. At a charge of 0, with one unpaired electron and 83% of the atoms' spin on one Ti, it has 2 Ti at 2.05 to 2.34 Å and 4 Ba at 2.81 Å, where O had 2 Ti at 1.76 to 2.36 Å and 4 Ba at 2.82 Å.", "The defect's own relaxation in DD-RSH-CAM gained 0.04 eV at +1 and 0.12 eV at 0.", "At a charge of 0 the defect can capture a hole from the valence-band top, which frees 3.32 eV. The atoms then move, by 1.6 amu^½ Å in mass-weighted distance, and give 1.26 eV to phonons, so the emission peaks at 2.05 eV. Of that relaxation, 0.40 eV is the correction for the cell's size, mostly for the ions' polarisation beyond it. The motion and its forces are only those within the cell. By the forces that set off that motion, the phonons' mean energy is 91 meV, and so the Huang–Rhys factor is 14. That makes the band 0.80 eV wide at half its height in the cold, and 0.82 eV at 300 K. The two states' parabolas cross 0.83 eV up, which is the classical barrier to capture without light. Any error in DD-RSH-CAM's gap passes into these energies. Stiff modes rule the phonons' mean energy, so the Huang–Rhys factor is a lower bound. This hybrid's light, as it's calculated here, wasn't checked against measurement."]}, "run_times": ["HSE06 single point, with a search for lower states, in our DFT code, 2 runs (60 atoms): 75 to 375 s each on 8 vCPUs (AMD EPYC, Intel Xeon).", "HSE06 relaxation, with a search for lower states, in our DFT code, 3 runs (60 atoms): 280 to 898 s each on 8 vCPUs (Intel Xeon).", "HSE06 band edges of the host in our DFT code (5 atoms): 8 s on 16 vCPUs (AMD EPYC).", "HSE06 relaxation of the host's own cell in our DFT code (5 atoms): 14 s on 8 vCPUs (AMD EPYC).", "HSE06 band edges of the host in our DFT code (5 atoms): 40 s on 8 vCPUs (Intel Xeon).", "DD-RSH-CAM single point, with a search for lower states, in our DFT code, 2 runs (60 atoms): 121 to 703 s each on 8 vCPUs (AMD EPYC, Intel Xeon).", "DD-RSH-CAM relaxation, with a search for lower states, in our DFT code, 3 runs (60 atoms): 461 to 1,789 s each on 8 vCPUs (Intel Xeon).", "DD-RSH-CAM band edges of the host in our DFT code (5 atoms): 9 s on 16 vCPUs (AMD EPYC).", "DD-RSH-CAM relaxation of the host's own cell in our DFT code (5 atoms): 21 s on 8 vCPUs (AMD EPYC).", "DD-RSH-CAM band edges of the host in our DFT code (5 atoms): 21 s on 8 vCPUs (AMD EPYC).", "HSE06 single point of a reference in our DFT code, 2 runs (2 atoms): 5 to 10 s each on 8 vCPUs (AMD EPYC).", "r²SCAN single point, with a search for lower states, in our DFT code, 3 runs (60 atoms): 33 to 35 s each on 8 vCPUs (AMD EPYC).", "r²SCAN single point of a reference in our DFT code, 2 runs (2 atoms): 4 to 9 s each on 8 vCPUs (AMD EPYC)."]}